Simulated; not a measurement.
{"material": "amorphous SiO₂/largely crystalline HfO₂ with an oxide layer of 50% Ba and 50% Y, at 3.6×10¹⁴ cations/cm²", "family": "thinner and thicker dipole layers between amorphous silica and largely crystalline hafnia", "design": {"dopant": "Y", "codopant": "Ba", "share": 50, "cations": 4}, "added_cations_1e14_per_cm2": {"Ba": 1.81, "Y": 1.81}, "method": "Learned potentials made this structure. NEP89 quenched the two films, and PET-MAD relaxed them, and then, with every mass set to 25 u, melted the middle of the stack at 5000 K, held it at 3200 K for 4.5 ps, cooled it to 1400 K in 9 ps and then to 100 K, and relaxed it. r²SCAN at 500 eV (PAW, Γ point, dipole correction) then relaxed it for up to 12 steps, towards 0.12 eV/Å. Atoms tagged 0 stayed where the potentials put them, and those tagged 2 moved as one body. The undoped stacks' and crystalline oxides' values were calculated beforehand in the DFT code, with the same PAW files. A threshold shift is the vacuum step of a blank, which is the same stack with a layer of HfO₂, less this stack's. The blank's layer has as many cations as this one. What HSE06 adds to the blank is taken from a blank with eight. No cell was tested for whether bonds still join the silica to the hafnia.", "check_against_measurements": "At this dose the method failed its check. With La, Al and Y, mean shifts from the blank were 0.165 V off, where predicting no shift gives 0.166, though the three came out in the measured order. From the stack with no layer, which wasn't the check's zero, they were 0.05 V off. The measured values were interpolated or scaled from other doses, and the other elements and quantities are unchecked at this one. No measured shift was compared for Ba. Measured with Y alone, in other stacks: −0.14 V for 0.1 nm of its oxide, and −0.22 V for 0.7 nm (Zheng et al., IEEE Transactions on Electron Devices, 2022).", "limits": "There is no silicon channel, gate metal or fixed charge, and the layer was put at the interface by hand. The potentials have no explicit long-range electrostatics. PET-MAD's energies favour large dipoles more than r²SCAN's do, so it probably exaggerates differences between layers. The slab's free faces can set its gap. The melt's height is fixed by an assumed volume for each oxide, which the added thickness mostly repeats.", "note": "This is one small glass. Its step scatters from glass to glass by 0.6 to 1.2 V, depending on the layer, so only the mean of many is a prediction. A state's shares are as the DFT code divides it among the atoms, and another division would give other shares.", "zero_of_the_shifts": "The blank only adds HfO₂ to HfO₂, which should shift nothing, yet its vacuum step lies 0.21 ± 0.05 V from that of the stack with no layer, for an unknown cause. So the zero of these shifts is unsure by about that much, and those from the blank were mostly more negative than the measured ones.", "threshold_shift_of_all_cells_V": {"mean": -0.535, "standard_error": 0.074, "cells": 128, "mean_from_the_stack_with_no_layer": -0.322}, "r2SCAN": {"vacuum_step_hafnia_less_silica_eV": -1.5, "slab_gap_eV": 4.495, "highest_filled_state_shares": {"O": 0.93, "Si": 0.01, "Hf": 0.04, "Ba": 0.01, "Y": 0.02}, "lowest_empty_state_shares": {"O": 0.4, "Si": 0.0, "Hf": 0.6, "Ba": 0.0, "Y": 0.0}, "threshold_shift_V": 0.086, "largest_force_left_eV_per_angstrom": 0.093, "dopants": {"Ba": {"effective_coordination_number": 5.83, "oxygen_bond_angstrom": 2.713, "share_of_its_oxygens_on_Si": 0.55, "share_of_its_oxygens_on_Hf": 0.73}, "Y": {"effective_coordination_number": 4.94, "oxygen_bond_angstrom": 2.217, "share_of_its_oxygens_on_Si": 0.4, "share_of_its_oxygens_on_Hf": 0.7}}, "Si_O_Si_bridges": 44, "oxygens_on_one_Si": 8, "O_O_bonds": 0}, "structure_from_the_learned_potentials": {"cell_angstrom": [10.5, 10.5, 28.0], "elements": "O O O O O Si Si Si Si O Si Si O O O O O O O O Si Si O O Si Si O O O O Si O O Si Si O O Si O O Si Si Si Si O Si O O O O O O Si Si O O O Si O O O O O Si O O O O O Si O O Hf O Hf Hf Hf Hf O O O O O O O O O O O Hf O O O O O O O O O O O O O O Hf Hf Hf O O O O O Hf Hf Hf O O O O O Hf Hf Hf Hf Hf Hf O Hf O Hf Hf O O O O O Hf Hf O O Hf O O O O O O Ba O Y O Ba Y", "tags": "011010011110010011100101011000111100001111111011100001110000000000111001221111211121211221222121121212211212212121211212122122221122111121222112111111111", "positions_angstrom": [[1.5, 6.109, 8.814], [0.482, 2.563, 12.185], [2.034, 0.73, 12.819], [9.453, 1.032, 5.488], [0.503, 7.322, 12.844], [4.208, 8.184, 6.493], [9.647, 2.476, 6.282], [0.888, 8.377, 11.717], [3.146, 10.053, 12.728], [3.789, 9.715, 14.168], [7.818, 5.082, 9.616], [3.072, 6.487, 8.681], [7.533, 4.379, 8.184], [10.434, 4.896, 13.176], [8.498, 3.562, 5.869], [2.8, 2.696, 7.807], [2.21, 1.61, 10.152], [3.053, 3.066, 12.311], [5.678, 7.793, 11.601], [9.347, 2.106, 7.846], [7.524, 4.675, 6.597], [0.054, 3.32, 13.555], [7.769, 8.031, 7.926], [6.618, 2.944, 13.082], [6.704, 9.218, 7.956], [0.04, 6.715, 9.15], [8.111, 8.846, 11.099], [3.265, 4.152, 5.722], [8.193, 6.123, 6.213], [9.105, 8.671, 5.686], [1.99, 1.997, 11.769], [8.985, 10.281, 18.432], [9.236, 0.525, 9.97], [6.228, 3.574, 11.639], [9.963, 10.041, 5.999], [0.976, 9.902, 5.48], [5.645, 8.907, 6.771], [2.952, 1.328, 8.671], [5.401, 2.503, 10.732], [4.107, 0.213, 11.587], [6.512, 8.97, 10.812], [5.335, 6.367, 10.818], [9.064, 10.174, 11.325], [0.773, 6.129, 13.887], [0.432, 7.814, 10.264], [2.338, 2.895, 6.25], [8.504, 0.658, 12.45], [3.865, 6.523, 10.137], [9.326, 5.733, 9.661], [3.351, 7.867, 7.846], [0.69, 3.065, 6.118], [9.98, 10.101, 7.621], [4.397, 5.188, 6.36], [5.063, 0.93, 10.511], [5.919, 8.841, 9.312], [9.156, 2.929, 14.251], [5.934, 4.643, 6.157], [2.359, 10.478, 6.095], [3.961, 5.355, 7.929], [3.424, 9.337, 5.673], [2.252, 0.192, 7.727], [2.692, 1.472, 5.5], [4.458, 0.77, 8.935], [8.807, 7.499, 6.819], [10.143, 7.243, 7.682], [4.354, 6.725, 5.746], [6.401, 0.105, 10.91], [7.606, 4.005, 10.828], [6.609, 6.163, 9.813], [9.003, 0.622, 8.403], [7.481, 0.161, 7.973], [2.442, 8.764, 11.975], [3.778, 5.143, 22.092], [4.928, 3.392, 22.516], [7.651, 8.618, 18.358], [7.816, 1.455, 14.006], [10.488, 6.843, 17.165], [7.692, 9.007, 15.175], [10.178, 3.402, 22.52], [1.371, 10.462, 18.89], [6.556, 6.925, 18.898], [1.368, 3.283, 18.715], [2.486, 3.4, 22.467], [9.467, 4.852, 17.27], [5.248, 5.143, 20.703], [6.835, 3.385, 18.807], [9.044, 6.987, 18.585], [5.247, 8.645, 20.7], [10.174, 10.401, 22.515], [2.658, 1.56, 18.2], [7.732, 10.399, 22.466], [7.774, 8.649, 20.509], [5.249, 1.646, 20.698], [3.824, 2.101, 16.354], [2.483, 10.397, 22.463], [6.394, 8.969, 16.67], [9.36, 2.063, 17.399], [2.527, 1.652, 20.508], [9.079, 0.202, 15.284], [2.525, 8.65, 20.503], [6.534, 1.797, 16.641], [4.925, 10.396, 22.513], [4.923, 6.894, 22.515], [1.253, 1.405, 16.798], [5.423, 3.514, 16.937], [1.113, 10.402, 20.99], [10.274, 10.442, 16.948], [7.776, 5.148, 20.511], [10.174, 6.898, 22.516], [4.845, 4.457, 15.269], [7.731, 6.902, 22.466], [1.082, 8.707, 16.942], [6.366, 3.396, 20.991], [7.689, 1.494, 18.368], [1.116, 3.402, 20.992], [3.992, 3.748, 18.324], [6.724, 5.102, 16.802], [7.778, 1.651, 20.51], [3.629, 7.052, 17.779], [7.735, 3.399, 22.468], [2.762, 5.348, 18.405], [3.776, 8.645, 22.089], [9.026, 8.648, 22.094], [7.807, 5.333, 18.416], [6.362, 6.895, 20.991], [9.029, 5.148, 22.095], [2.482, 6.9, 22.459], [3.781, 1.645, 22.091], [1.295, 6.897, 18.887], [0.337, 3.371, 16.924], [6.364, 10.397, 20.99], [10.497, 8.65, 20.704], [1.516, 5.181, 16.893], [6.536, 10.389, 18.91], [7.018, 7.495, 14.25], [2.322, 5.751, 14.12], [9.03, 1.651, 22.095], [2.523, 8.7, 18.37], [10.499, 1.654, 20.704], [2.527, 5.145, 20.506], [1.111, 6.899, 20.988], [1.028, 3.228, 14.882], [9.017, 8.434, 16.631], [10.497, 5.15, 20.702], [3.689, 10.254, 17.785], [5.429, 5.042, 11.82], [10.484, 9.694, 11.882], [4.491, 7.079, 15.12], [6.513, 0.013, 14.434], [3.13, 3.646, 14.352], [10.364, 6.506, 15.174], [7.835, 5.224, 14.399], [4.903, 0.208, 15.951]]}, "structure_after_r2SCAN": {"cell_angstrom": [10.5, 10.5, 28.0], "elements": "O O O O O Si Si Si Si O Si Si O O O O O O O O Si Si O O Si Si O O O O Si O O Si Si O O Si O O Si Si Si Si O Si O O O O O O Si Si O O O Si O O O O O Si O O O O O Si O O Hf O Hf Hf Hf Hf O O O O O O O O O O O Hf O O O O O O O O O O O O O O Hf Hf Hf O O O O O Hf Hf Hf O O O O O Hf Hf Hf Hf Hf Hf O Hf O Hf Hf O O O O O Hf Hf O O Hf O O O O O O Ba O Y O Ba Y", "tags": "011010011110010011100101011000111100001111111011100001110000000000111001221111211121211221222121121212211212212121211212122122221122111121222112111111111", "positions_angstrom": [[1.5, 6.109, 8.814], [0.298, 2.62, 11.915], [1.973, 0.98, 12.782], [9.453, 1.032, 5.488], [0.48, 7.492, 12.663], [4.208, 8.184, 6.493], [9.647, 2.476, 6.282], [0.841, 8.58, 11.575], [3.045, 10.267, 12.652], [3.622, 9.83, 14.087], [7.817, 5.137, 9.596], [3.072, 6.487, 8.681], [7.533, 4.379, 8.184], [10.331, 5.022, 12.797], [8.498, 3.562, 5.869], [2.8, 2.696, 7.807], [2.099, 1.546, 10.064], [2.858, 3.292, 11.964], [5.618, 7.861, 11.562], [9.347, 2.106, 7.846], [7.524, 4.675, 6.597], [-0.108, 3.457, 13.242], [7.769, 8.031, 7.926], [6.416, 3.044, 13.015], [6.704, 9.218, 7.956], [0.052, 6.757, 9.145], [8.066, 8.957, 11.185], [3.265, 4.152, 5.722], [8.193, 6.123, 6.213], [9.105, 8.671, 5.686], [1.841, 2.122, 11.587], [8.783, 10.434, 18.11], [9.175, 0.604, 9.97], [6.16, 3.665, 11.554], [9.963, 10.041, 5.999], [0.976, 9.902, 5.48], [5.645, 8.907, 6.771], [2.952, 1.328, 8.671], [5.393, 2.614, 10.587], [4.092, 0.468, 11.632], [6.482, 9.045, 10.818], [5.32, 6.447, 10.76], [8.977, 10.337, 11.364], [0.655, 6.213, 13.6], [0.414, 7.985, 10.13], [2.338, 2.895, 6.25], [8.393, 0.842, 12.443], [3.837, 6.571, 10.128], [9.318, 5.798, 9.672], [3.351, 7.867, 7.846], [0.69, 3.065, 6.118], [9.98, 10.101, 7.621], [4.397, 5.188, 6.36], [5.053, 1.032, 10.482], [5.929, 8.859, 9.314], [9.018, 3.121, 14.008], [5.934, 4.643, 6.157], [2.359, 10.478, 6.095], [3.961, 5.355, 7.929], [3.424, 9.337, 5.673], [2.252, 0.192, 7.727], [2.692, 1.472, 5.5], [4.458, 0.77, 8.935], [8.807, 7.499, 6.819], [10.143, 7.243, 7.682], [4.354, 6.725, 5.746], [6.352, 0.17, 10.882], [7.588, 4.097, 10.841], [6.598, 6.218, 9.77], [9.003, 0.622, 8.403], [7.481, 0.161, 7.973], [2.382, 9.029, 11.798], [3.539, 5.325, 21.703], [4.689, 3.574, 22.127], [7.469, 8.768, 17.988], [7.622, 1.642, 14.013], [10.282, 6.994, 16.823], [7.567, 9.132, 14.834], [9.938, 3.584, 22.131], [1.118, 10.635, 18.495], [6.343, 7.097, 18.516], [1.19, 3.466, 18.346], [2.246, 3.582, 22.078], [9.277, 5.012, 16.946], [5.009, 5.326, 20.314], [6.622, 3.541, 18.41], [8.846, 7.141, 18.261], [5.008, 8.827, 20.311], [9.935, 10.583, 22.126], [2.48, 1.74, 17.835], [7.493, 10.581, 22.077], [7.535, 8.831, 20.12], [5.01, 1.829, 20.308], [3.734, 2.224, 16.096], [2.244, 10.579, 22.074], [6.241, 9.056, 16.313], [9.239, 2.233, 17.14], [2.288, 1.834, 20.119], [8.91, 0.374, 15.104], [2.286, 8.833, 20.114], [6.512, 2.015, 16.144], [4.686, 10.578, 22.124], [4.683, 7.076, 22.126], [1.108, 1.595, 16.423], [5.27, 3.685, 16.578], [0.874, 10.584, 20.601], [10.164, 10.602, 16.698], [7.537, 5.33, 20.122], [9.934, 7.08, 22.127], [4.65, 4.622, 14.961], [7.492, 7.084, 22.077], [0.906, 8.857, 16.565], [6.127, 3.578, 20.602], [7.537, 1.66, 18.001], [0.877, 3.584, 20.603], [3.837, 3.974, 17.958], [6.554, 5.291, 16.419], [7.538, 1.833, 20.12], [3.43, 7.236, 17.412], [7.496, 3.581, 22.078], [2.572, 5.523, 18.035], [3.536, 8.827, 21.7], [8.787, 8.831, 21.705], [7.605, 5.504, 18.047], [6.123, 7.078, 20.602], [8.79, 5.33, 21.706], [2.242, 7.083, 22.07], [3.542, 1.827, 21.702], [1.089, 7.075, 18.511], [0.158, 3.554, 16.558], [6.125, 10.579, 20.601], [10.258, 8.833, 20.315], [1.331, 5.343, 16.542], [6.309, 10.595, 18.476], [6.903, 7.628, 13.927], [2.197, 5.842, 13.846], [8.79, 1.833, 21.706], [2.33, 8.854, 17.998], [10.26, 1.836, 20.315], [2.288, 5.328, 20.117], [0.872, 7.082, 20.598], [0.891, 3.403, 14.546], [8.859, 8.554, 16.306], [10.258, 5.332, 20.313], [3.49, 10.424, 17.513], [5.382, 5.13, 11.763], [10.423, 9.864, 11.859], [4.37, 7.217, 14.768], [6.347, 0.099, 14.142], [2.994, 3.756, 14.023], [10.177, 6.555, 14.848], [7.71, 5.382, 14.05], [4.82, 0.31, 15.745]]}, "run_times": ["melt and quench of 2 cells with the learned potential PET-MAD, 64 runs (153 atoms): 1,870 to 5,090 s each on 4 vCPUs (AMD EPYC, Intel Xeon).", "r²SCAN relaxation, 128 runs (153 atoms): 103 to 1,250 s each on 16 vCPUs (AMD EPYC, Intel Xeon).", "HSE06 single point, 4 runs (153 atoms): 381 to 768 s each on 16 vCPUs (AMD EPYC, Intel Xeon)."]}